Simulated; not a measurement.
{"film": "Mo", "face": "Mo(111)", "precursor": "MoH2Cp2", "co_reactants": ["O3"], "abbreviations": {"CpH": "cyclopentadiene, C5H6", "Cp": "cyclopentadienyl, C5H5"}, "about": "A calculated cycle of thermal atomic layer deposition (ALD), in growth on one face of the film itself, so it says nothing of nucleation on another material. Its values are calculated, and use a measurement only where they say so. The precursor and the process may never have been tried, and volatility wasn't calculated. * marks an adsorbed species, (g) a gas and (s) a solid. Formulas show which atoms are joined, and no multiple bonds.", "caveat": "In rev-vdW-DF2's tests of this slab with Cl, CO and an adatom, a finer k-mesh than the energies' moved an energy of adsorption by up to 0.03 eV (1.5%), a wider cell (where the site was the same) by 0.010 eV (0.6%), and more held layers by 0.06 eV (3.7%), where the percentages are of those energies' mean size.", "series": ["Thermal ALD on Mo(111) with O3, in which the metal's precursor changes", "Thermal ALD on Mo(111) from MoH2Cp2, in which the co-reactant changes", "Thermal ALD from MoH2Cp2 and O3, in which the film or its face changes"], "conditions": "MoH2Cp2 at 10 Pa for 2 s, then O3 at 100 Pa for 10 s, each followed by 5 s in vacuum.", "method": {"slab": "The slab was cut from the crystal at rev-vdW-DF2's lattice (a = 3.149 Å), and is 9.7 Å thick, with its lowest 50% of atoms held. In rev-vdW-DF2 its surface energy is 8% above that of the lowest face that was tried, (110).", "dft": "Plane-wave PAW DFT in our DFT code. Each adsorbed fragment and each step was calculated alone on a slab about 11 to 14 Å wide. Learned potentials proposed poses and paths, and rev-vdW-DF2 gave the structures and the adsorbates' harmonic vibrations. r²SCAN+rVV10, optB88-vdW and RPBE are single points on those. optB88-vdW is close kin to rev-vdW-DF2, so their agreement shows little. RPBE has no dispersion, and can leave a molecule unbound on those structures, which acts as a false barrier to its landing, so its kinetics means little for bulky precursors.", "network": "The steps were listed by rule: the loss of each ligand, the scissions of small fragments, chosen transfers of H and of ligands, and the ways to volatile products. A step outside that list may be faster. A metal complex or silane that any of our cycles doses is taken only in the pose in which it lands, even where a step makes it on the face. Some have a form that is lower by 0.2 to about 2 eV, so such a step can be far too slow. A larger ligand breaks down only by the one or two routes that a rough search with the learned potential PET-MAD found easiest, and takes H in one order. That choice matters: for one Ru precursor, adding other cycles' carbon fragments cut the growth 7 to 600 times, and the precursor's own deposition thousands of times.", "rates": "Harmonic transition-state theory, on the adsorbates' own modes less a saddle's lowest, with those under 50 cm⁻¹ raised to that, and ideal gases with their full entropy. There's no tunnelling, and equivalent paths count once. Diffusion and a molecule's landing in its adsorbed state are assumed to have no barrier. An atom joins or leaves a solid, with no barrier, as a bare adatom. On a flat face a lone one usually lies well above the solid, so the last ligand may leave more easily at a real step or island. A metal atom can also do so with one of the face's O, as at a kink, and in a further run with one halogen. Either can give etching, which may or may not be real. Where DFT's layers of a compound film's own elements, or of Al or Zn, gather into islands, atoms also pass straight between those and the solids, which can speed etching as well as growth, though a step's values are a lone adatom's. Other atoms first have to leave theirs.", "simulation": "Our own mean-field rate equations, with 15 sites a nm² and nothing fitted to measurements, ran from the clean face for up to 100 cycles. Residues can go on building up for thousands, so even a growth that isn't marked as still changing may later fall, or stop. By-products never return, one with a metal, Si or B but no C or H leaves no faster than its vapour pressure in that functional allows (where it isn't also a reactant, and the calculated solids and 100 Pa of O2 can make it up; RPBE's is often many powers of ten above the others', and can give false etching), and the face keeps its structure. In a cycle, residues stay on top and block the face, and a solid that their chemical potentials favour is only noted. The precursor was also run by itself, on the steps that all its cycles on this face share, and once more with its metal's carbides, nitrides, oxides and phosphides free to grow and one atomic layer of the film within reach. Any carbon of its own can also become graphite, with no barrier, in a third such run, and in no other. In those three its own O, and its N except on a nitride, are crowded as its other fragments are. No other solid has a surface of its own, so the model can miss the growth of an oxide that ends a real window. The cycles ended sooner only where they repeated exactly, or were very slow to integrate. Any others are marked as still changing if their deposit varied by over 5% plus 0.005 atoms a nm² in the last 30, unless they swing. A swing's mean can depend on the time steps. Bare foreign adatoms that are under 1e-20 a site name no solid, unless the face also holds islands of them, or bare carbon chains.", "crowding": "A fragment's binding weakens as in DFT's layers of it, or of one with the same two or more atoms other than H, and steeply beyond the densest, which a small cell can make too sharp for a large ligand. Any other, and NH3, is raised by the layer's spreading pressure times its van der Waals footprint, and if it's volatile by at most its binding. Any attraction in DFT's layers is left out, unless single atoms gather into islands. A gas with a calculated vapour pressure counts as volatile above 1e-4 Pa, a sharp switch that can itself start or stop the growth. Only this cycle's own layers lend their curves, so another cycle on this face may crowd the same fragment differently. A molecule that may lie on top of the layer takes almost no room, so one that evaporates slowly can pile up past a layer. A metal complex's saddle is raised as its reactants are, and any other by the mean of its two sides. There are no hydrogen bonds between unlike species, so NH3 and H2O are hindered too much. In 5678 of our rev-vdW-DF2 calculations of a fragment or a saddle in a layer of another, made after this rule was chosen, the mean rise was 0.52 eV, and 0.80 eV by this rule, whose mean error was 0.50 eV (77% of the rises' mean size). 40% of those layers were of O, CO, Cl or F, and 75% on pure metals. A full layer can jam, since a step's products need their whole size in it, which can give a false lack of growth. Growth can be very sensitive to those sizes: making one residue 7% smaller cut one cycle's a hundredfold, and giving fragments that differ only in H their own sizes, in place of one, moved some onsets by over 200 K, in several functionals alike. The model also assumes that H crowds only H, that bare metal atoms crowd only each other, that a co-reactant's own O, N, halogen, Si, B, Al or Zn species crowd only each other (but for O beside a halide or oxide precursor), and that all the rest crowd each other. In DFT's layers those groups do crowd each other. The assumption stands in for a real layer's defects and for reactions on top of it, so the groups' amounts can add up to more than a real face holds. One further run has a single group. Where a layer was calculated in two cells, and its lone fragment binds more strongly in the wider one than in the narrower, that gain is left out, as is any smaller repulsion. Here an adsorbed metal atom with two or more O and nothing else is crowded as those O are, since by its footprint it would take the place of a layer of O. DFT's few cells of such oxides among O crowd them less than that, so their escape may be underestimated."}, "checks_against_measurements": ["This model missed our pass mark against published processes (70% of each outcome right, and temperatures within 50 K, better than guessing their median and 75% in order). So did an earlier version, whose cases guided its changes. It ran at its own doses, on flat faces, and is fitted to no case, but wasn't built blind to any. Growth counted, self-limited or not, at any temperature that the paper tried, unless one foreign solid stayed favoured. The figures are rev-vdW-DF2's. Its new cases are too few for a pass. Of 6 processes that grew the metal, it grew it in 3, but all of those are just old cases with one more dose. In 6 that grew an oxide or a nitride, it grew no metal, but nothing else either. For 7 precursors, its temperatures of decomposition were a mean 219 K from the published ones (42% of the absolute temperature; +162 K with its sign), or 120 K (23%; +40 K) if their carbon can become graphite, against 85 K for guessing their median. Many of the published ones are only upper bounds, and one is disputed. On the old cases, which are no test of the changes, it grew the metal in 19 of the 24 that did (RPBE in 4, and rev-vdW-DF2 in 2 if every adsorbate crowds every other), and wrongly in 3 of the 11 that didn't. It was off by 78 K (16%; +58 K) in 18 lowest reported temperatures of growth, against 47 K for guessing, and by 267 K (50%; +255 K) in 8 of decomposition, or 126 K (24%; +37 K) with graphite, against 86 K. Temperatures outside 50 to 650 °C count as those ends, and without graphite 9 of the 15 precursors didn't decompose below 650 °C. Most of the processes that grew the metal burn the ligands of Ru, Rh or Ir, and none confirms the model's growth from a chloride, or of a silicide or an aluminide.", "The model also missed our pass mark on published processes for Co, Cu, Ni, Pt, W and four nitrides, with no silicide or aluminide among them. They were listed beforehand, but the model was then changed after runs on closely related cycles, and a few weren't calculated. In rev-vdW-DF2 it grew the metal in 13 of 15 that did (7 if every adsorbate crowds every other, and 4 in RPBE), though two of those were only a Cu precursor's own decomposition. The count stayed at 13 until more of nitrogen's steps were added, which made it 14, but that came after these results had been seen, so the gain is no test. It grew the metal in just 2 of 12 more that had been set aside as poorer tests. It grew a conducting nitride in 2 of 10 that did, and only from 450 °C. Of 28 that gave an oxide, another nitride or nothing, it wrongly grew the conductor in 11 (4 with that crowding), and nothing in 14. With O₂ or O₃ as the only co-reactant, all 12 processes of Co, Cu, Ni and W really gave oxides, but it gave the metal in 7. It was off by a mean 122 K (23% of the absolute temperature; +89 K with its sign) in 11 lowest reported temperatures of growth, most of all on the nitrides, against 79 K for guessing their median. In 11 temperatures of decomposition, many only bounds and none on Cu or Ni, it was off by 264 K (51%; +264 K), or 135 K (26%; +84 K) with graphite, against 66 K. Those figures count as 650 °C the 2 that didn't grow below that, and the 7 that didn't decompose (1 with graphite).", "Against the tabulated enthalpies of 26 whole reactions of 12 precursors (halides, carbonyls and RuO₄), for each molecule of precursor, the mean absolute error was 1.57 eV (47% of the mean size) in rev-vdW-DF2, 1.59 (47%) in r²SCAN+rVV10, 1.94 (57%) in optB88-vdW and 1.76 (52%) in RPBE. Every one was too far uphill in every method, so the methods' spread doesn't show this error. VASP repeated three of them in all but RPBE, and was a further 0.05 to 0.36 eV uphill (2% to 13% of the error). In rev-vdW-DF2, 93 differences between them of over 0.3 eV (5.1 on average) were 15% off, and 95% had the right sign. So rev-vdW-DF2 missed our pass mark (0.5 eV and 15%). For 3 that burn two precursors' ligands, the mean absolute error was 5.53 eV (8.9% of the mean size) in rev-vdW-DF2, 4.46 (7.1%) in r²SCAN+rVV10, 5.67 (9.1%) in optB88-vdW and 4.88 (7.8%) in RPBE. So rev-vdW-DF2 missed our pass mark (the same).", "Against 15 barriers of small molecules on Ru, Rh, Ir and NiAl, derived from measurements (three are those of functionals that match molecular beams, one of them RPBE), the mean absolute error was 0.41 eV (46% of the mean size) in rev-vdW-DF2, 0.50 (55%) in r²SCAN+rVV10, 0.35 (39%) in optB88-vdW and 0.16 (18%) in RPBE. On average rev-vdW-DF2 put the 7 from the gas 0.56 eV (77%) too low, the 5 splittings on the surface 0.29 eV (31%) too low and the 3 recombinations 0.28 eV (22%) too high. In rev-vdW-DF2, 29 differences between them of over 0.2 eV (0.87 on average) were 58% off, and 86% had the right sign. So rev-vdW-DF2 missed our pass mark (0.2 eV and 25%, with differences under 50% off and 85% right in sign). RPBE met it. Trends between faces are barely tested. No measured case had a halogen, a precursor or a large ligand, or was on Mo or a silicide.", "Against 9 binding energies of H, O and small molecules on Ru, Rh and Ir, derived from measurements, the mean absolute error was 0.33 eV (29% of the mean size) in rev-vdW-DF2, 0.49 (43%) in r²SCAN+rVV10, 0.33 (29%) in optB88-vdW and 0.29 (25%) in RPBE. In rev-vdW-DF2, all of them were too strong. RPBE's error is mostly that of NH₃ and two alkanes, which it binds too weakly or not at all. In rev-vdW-DF2, 7 differences between them of over 0.2 eV (0.61 on average) were 25% off, and 100% had the right sign. So rev-vdW-DF2 missed our pass mark (0.2 eV and 25%, with differences under 50% off and 85% right in sign). Trends between faces are barely tested. No measured case had a halogen, a precursor or a large ligand, or was on Mo or a compound."], "this_network": {"fragments": 82, "steps": {"with a saddle": 143, "with no saddle on their lowest proposed path": 2, "with an estimated top": 5, "dropped, since a fragment of theirs falls apart by itself": 2}, "layers": 12}, "how_steps_are_given": "All are for the bare face, and count from reactants that lie apart, so crowding changes them. A rate is the constant times each reactant's coverage, and a landing's is for one site at its dose's pressure. The bonds and the prefactor are rev-vdW-DF2's, and the prefactor goes with the electronic barrier at 300 °C. The lists of fastest steps rank only scissions, chosen transfers and desorption, and not additions or most other reverse steps, which may be faster.", "cycle": {"simulation": "rev-vdW-DF2's at 350 °C", "outcome": "self-limited growth", "its last cycle's balance for each Mo atom, to two figures, without traces but with side reactions, which an endless supply of gas can make huge": "MoH2Cp2(g) + 6.4e+06 O3(g) → Mo(s) + 5.2 CO2(g) + 4.8 CO(g) + 6 H2(g) + 9.5e+06 O2(g)", "doubt": "On a real face they may stay, or react in another way.", "route": "One closed route along that cycle's net flows, for one unit of Mo. Others run beside it, so its net reaction needn't be the balance.", "net": {"reaction": "MoH2Cp2(g) + 6 O3(g) → Mo(s) + 8 CO2(g) + 2 CO(g) + 6 H2(g)", "electronic energy, and free energy at 200, 300 and 400 °C with each gas at 1 bar, in eV": {"rev-vdW-DF2": [-41.95, -48.34, -49.52, -50.7], "r²SCAN+rVV10": [-43.98, -50.36, -51.55, -52.73], "optB88-vdW": [-42.65, -49.04, -50.22, -51.41], "RPBE": [-42.91, -49.29, -50.47, -51.66]}, "agreement": "The functionals agree on the sign at 300 °C, where they differ by up to 2.03 eV, or 4% of its mean size.", "by_other_methods": {"about": "Enthalpy at 298 K, partly from measurement. The gases and the solid's free atoms are in each method, in Gaussians, with rev-vdW-DF2's vibrations. The atoms condense by their elements' measured enthalpies of sublimation (CRC Handbook, 2000), and a compound forms from its elements in rev-vdW-DF2. It has no spin–orbit coupling, whose lowering of a heavy atom would put deposition further downhill. No rate or simulation uses it. Against the tabulated enthalpies of 12 reductions of gaseous halides and oxides by H₂, the mean absolute error was 0.46 eV (20% of the mean size) in ωB97M-V, 0.55 (23%) in ωB97M(2) and 0.35 (15%) in CCSD(T). So ωB97M-V missed our pass mark (0.5 eV and 15%). On the 26 reactions by which the slabs' methods were checked, the mean absolute error was 0.72 eV (21% of the mean size) in ωB97M-V, 0.85 (25%) in ωB97M(2) and 0.32 (9.4%) in CCSD(T). On the 3 that burn ligands, the mean absolute error was 1.68 eV (2.7% of the mean size) in ωB97M-V, 1.68 (2.7%) in ωB97M(2) and 0.32 (2.1%) in CCSD(T) (on the 1 that gave a value). No scored case had Rh or Ir.", "enthalpy_at_25_°C_eV": {"CCSD(T)": -46.9, "ωB97M-V": -48.39, "ωB97M(2)": -47.91}}}, "doses": [{"dose": "MoH2Cp2", "sum": "MoH2Cp2(g) + 2 O* → Mo(s) + 2 CO(g) + 6 H2(g) + 4 C2*", "steps": [{"step": "MoH2Cp2(g) → MoH2Cp2*", "rev-vdW-DF2": [-5.24, 0.0, 3.7, 3.7, 3.7], "r²SCAN+rVV10": [-5.76, 0.0, 3.7, 3.7, 3.7], "optB88-vdW": [-5.02, 0.0, 3.7, 3.7, 3.7], "RPBE": [-2.78, 0.0, 3.7, 3.7, 3.7]}, {"step": "MoH2Cp2* → MoHCp2* + H*", "rev-vdW-DF2": [0.04, 0.04, 12.6, 12.9, 13.1], "r²SCAN+rVV10": [-0.02, 0.01, 13.0, 13.1, 13.1], "optB88-vdW": [-0.1, 0.02, 13.0, 13.0, 13.1], "RPBE": [-0.24, 0.01, 13.0, 13.1, 13.1], "bonds_at_the_saddle": "Mo–H 2.33 Å", "log10_prefactor": 13.2}, {"step": "MoHCp2* → MoCp2* + H*", "note": "Its lowest proposed path had no saddle. Any further barrier is the height of a pose on that path over the lowest one.", "rev-vdW-DF2": [-0.16, 0.0, 13.0, 13.1, 13.1], "r²SCAN+rVV10": [-0.16, 0.0, 13.0, 13.1, 13.1], "optB88-vdW": [-0.06, 0.0, 13.0, 12.9, 12.8], "RPBE": [0.0, 0.09, 12.1, 12.1, 12.1], "log10_prefactor": 13.1}, {"step": "MoCp2* → Mo(Cp)* + (Cp)*", "rev-vdW-DF2": [-0.63, 0.53, 8.2, 9.1, 9.7], "r²SCAN+rVV10": [-0.63, 0.53, 8.3, 9.1, 9.7], "optB88-vdW": [-0.76, 0.55, 8.0, 8.8, 9.5], "RPBE": [-1.24, 0.59, 7.6, 8.6, 9.2], "bonds_at_the_saddle": "Mo–C 3.13 Å", "log10_prefactor": 13.7}, {"step": "Mo(Cp)* → Mo(cyclo[CCHCHCHCH])* + H*", "times": "2", "rev-vdW-DF2": [0.25, 1.21, 1.3, 3.3, 4.7], "r²SCAN+rVV10": [0.19, 1.29, 0.4, 2.6, 4.1], "optB88-vdW": [0.32, 1.26, 0.8, 2.8, 4.3], "RPBE": [0.67, 1.32, 0.1, 2.3, 3.9], "bonds_at_the_saddle": "C–H 1.67 Å", "log10_prefactor": 14.0}, {"step": "Mo(cyclo[CCHCHCHCH])* → Mo* + cyclo[CCHCHCHCH]*", "times": "2", "rev-vdW-DF2": [0.21, 0.76, 4.9, 6.3, 7.2], "r²SCAN+rVV10": [0.27, 0.83, 4.1, 5.6, 6.7], "optB88-vdW": [0.18, 0.75, 5.0, 6.3, 7.3], "RPBE": [0.13, 0.78, 4.6, 6.0, 7.0], "bonds_at_the_saddle": "Mo–C 2.76 Å", "log10_prefactor": 12.9}, {"step": "Mo* + (Cp)* → Mo(Cp)*", "note": "Its top is the highest of several saddles.", "rev-vdW-DF2": [-0.5, 0.66, 6.4, 7.4, 8.2], "r²SCAN+rVV10": [-0.59, 0.63, 6.6, 7.6, 8.4], "optB88-vdW": [-0.47, 0.73, 5.7, 6.8, 7.7], "RPBE": [-0.7, 0.86, 4.3, 5.7, 6.7], "bonds_at_the_saddle": "Mo–C 3.16 Å", "log10_prefactor": 13.2}, {"step": "cyclo[CCHCHCHCH]* → cyclo[CCCHCHCH]* + H*", "times": "2", "rev-vdW-DF2": [-0.74, 0.36, 10.8, 11.1, 11.4], "r²SCAN+rVV10": [-0.84, 0.35, 10.9, 11.2, 11.5], "optB88-vdW": [-0.61, 0.53, 8.9, 9.6, 10.1], "RPBE": [-0.52, 0.62, 8.0, 8.9, 9.5], "bonds_at_the_saddle": "C–H 1.45 Å", "log10_prefactor": 14.3}, {"step": "cyclo[CCCHCHCH]* → CHCHCHCC*", "times": "2", "rev-vdW-DF2": [-0.28, 0.9, 4.4, 6.0, 7.1], "r²SCAN+rVV10": [-0.32, 0.9, 4.4, 6.0, 7.1], "optB88-vdW": [-0.26, 0.94, 3.9, 5.6, 6.8], "RPBE": [-0.19, 0.99, 3.4, 5.2, 6.4], "bonds_at_the_saddle": "C–C 1.89 Å", "log10_prefactor": 13.9}, {"step": "CHCHCHCC* → CCHCHCC* + H*", "times": "2", "rev-vdW-DF2": [-0.03, 0.69, 7.7, 8.7, 9.4], "r²SCAN+rVV10": [-0.03, 0.73, 7.2, 8.3, 9.1], "optB88-vdW": [0.03, 0.77, 6.8, 8.0, 8.8], "RPBE": [0.04, 0.73, 7.3, 8.3, 9.1], "bonds_at_the_saddle": "C–H 1.63 Å", "log10_prefactor": 14.8}, {"step": "CCHCHCC* → CHCC* + CHC*", "times": "2", "rev-vdW-DF2": [-0.33, 1.19, 2.0, 4.1, 5.5], "r²SCAN+rVV10": [-0.54, 1.13, 2.6, 4.6, 6.0], "optB88-vdW": [-0.25, 1.29, 0.9, 3.1, 4.7], "RPBE": [-0.26, 1.32, 0.6, 2.9, 4.5], "bonds_at_the_saddle": "C–C 1.85 Å", "log10_prefactor": 14.5}, {"step": "CHCC* + O* → CCCHO*", "times": "2", "rev-vdW-DF2": [0.88, 1.36, -2.0, 0.5, 2.3], "r²SCAN+rVV10": [0.93, 1.48, -3.3, -0.6, 1.3], "optB88-vdW": [0.91, 1.34, -1.9, 0.6, 2.4], "RPBE": [0.79, 1.26, -1.0, 1.4, 3.0], "bonds_at_the_saddle": "C–O 1.96 Å", "log10_prefactor": 12.4}, {"step": "CCCHO* → HCO* + C2*", "times": "2", "rev-vdW-DF2": [0.1, 0.36, 9.6, 10.2, 10.6], "r²SCAN+rVV10": [0.09, 0.35, 9.6, 10.3, 10.7], "optB88-vdW": [0.09, 0.36, 9.6, 10.2, 10.6], "RPBE": [-0.03, 0.34, 9.8, 10.4, 10.8], "bonds_at_the_saddle": "C–C 2.02 Å", "log10_prefactor": 13.4}, {"step": "HCO* → CO* + H*", "times": "2", "rev-vdW-DF2": [-0.59, 0.1, 12.9, 12.9, 13.0], "r²SCAN+rVV10": [-0.62, 0.1, 12.9, 12.9, 13.0], "optB88-vdW": [-0.56, 0.15, 12.4, 12.5, 12.6], "RPBE": [-0.56, 0.12, 12.7, 12.8, 12.8], "bonds_at_the_saddle": "C–H 1.41 Å", "log10_prefactor": 13.8}, {"step": "CHC* → C2* + H*", "times": "2", "rev-vdW-DF2": [-0.3, 0.45, 9.4, 10.1, 10.6], "r²SCAN+rVV10": [-0.37, 0.44, 9.4, 10.1, 10.6], "optB88-vdW": [-0.32, 0.48, 9.1, 9.8, 10.3], "RPBE": [-0.32, 0.45, 9.3, 10.0, 10.5], "bonds_at_the_saddle": "C–H 1.50 Å", "log10_prefactor": 14.0}, {"step": "CO* → CO(g)", "times": "2", "rev-vdW-DF2": [2.03, 2.03, -5.0, -1.3, 1.3], "r²SCAN+rVV10": [2.18, 2.18, -6.6, -2.6, 0.1], "optB88-vdW": [1.92, 1.92, -3.8, -0.3, 2.1], "RPBE": [1.42, 1.42, 1.5, 4.0, 5.8], "log10_prefactor": 16.6}, {"step": "2 H* → H2*", "times": "6", "rev-vdW-DF2": [0.9, 1.0, 2.9, 4.7, 6.0], "r²SCAN+rVV10": [1.05, 1.12, 1.6, 3.7, 5.1], "optB88-vdW": [0.91, 1.03, 2.6, 4.5, 5.8], "RPBE": [0.9, 1.0, 2.9, 4.7, 6.0], "bonds_at_the_saddle": "H–H 1.21 Å", "log10_prefactor": 13.5}, {"step": "H2* → H2(g)", "times": "6", "rev-vdW-DF2": [0.22, 0.22, 12.4, 12.7, 12.9], "r²SCAN+rVV10": [0.3, 0.3, 11.6, 12.0, 12.3], "optB88-vdW": [0.19, 0.19, 12.8, 13.0, 13.1], "RPBE": [0.03, 0.03, 13.0, 13.1, 13.1], "log10_prefactor": 14.7}, {"step": "Mo* → Mo(s)", "reaction_energy_eV": {"rev-vdW-DF2": -0.21, "r²SCAN+rVV10": -0.24, "optB88-vdW": -0.19, "RPBE": -0.17}}]}, {"dose": "O3", "sum": "6 O3(g) + 4 C2* → 8 CO2(g) + 2 O*", "steps": [{"step": "O3(g) → 3 O*", "times": "6", "note": "No minimum was found for O3*, whose pieces stand for it.", "rev-vdW-DF2": [-12.58, 0.0, 5.1, 5.0, 5.0], "r²SCAN+rVV10": [-13.39, 0.0, 5.1, 5.0, 5.0], "optB88-vdW": [-12.69, 0.0, 5.1, 5.0, 5.0], "RPBE": [-11.01, 0.0, 5.1, 5.0, 5.0]}, {"step": "C2* + O* → CCO*", "times": "4", "rev-vdW-DF2": [1.1, 1.76, -5.7, -2.5, -0.2], "r²SCAN+rVV10": [1.18, 1.82, -6.4, -3.0, -0.7], "optB88-vdW": [1.12, 1.76, -5.7, -2.5, -0.2], "RPBE": [0.87, 1.62, -4.3, -1.2, 0.9], "bonds_at_the_saddle": "C–O 1.70 Å", "log10_prefactor": 13.0}, {"step": "CCO* → CO* + C*", "times": "4", "rev-vdW-DF2": [0.58, 0.72, 5.8, 7.1, 8.0], "r²SCAN+rVV10": [0.63, 0.75, 5.5, 6.9, 7.8], "optB88-vdW": [0.54, 0.69, 6.2, 7.4, 8.3], "RPBE": [0.52, 0.65, 6.6, 7.7, 8.6], "bonds_at_the_saddle": "C–C 2.15 Å", "log10_prefactor": 13.5}, {"step": "C* + O* → CO*", "times": "4", "rev-vdW-DF2": [0.9, 1.55, -2.9, -0.1, 1.9], "r²SCAN+rVV10": [0.99, 1.65, -4.0, -1.0, 1.2], "optB88-vdW": [0.9, 1.55, -3.0, -0.1, 1.9], "RPBE": [0.62, 1.44, -1.8, 0.8, 2.7], "bonds_at_the_saddle": "C–O 1.76 Å", "log10_prefactor": 13.5}, {"step": "CO* + O* → CO2*", "times": "8", "rev-vdW-DF2": [0.59, 1.16, 0.4, 2.6, 4.1], "r²SCAN+rVV10": [0.58, 1.12, 0.9, 2.9, 4.4], "optB88-vdW": [0.52, 1.18, 0.2, 2.4, 4.0], "RPBE": [0.25, 1.17, 0.3, 2.5, 4.0], "bonds_at_the_saddle": "O–C 1.57 Å", "log10_prefactor": 12.8}, {"step": "CO2* → CO2(g)", "times": "8", "rev-vdW-DF2": [2.0, 2.0, -4.9, -1.3, 1.3], "r²SCAN+rVV10": [2.23, 2.23, -7.4, -3.3, -0.4], "optB88-vdW": [2.03, 2.03, -5.2, -1.5, 1.1], "RPBE": [1.29, 1.29, 2.6, 5.0, 6.6], "log10_prefactor": 16.4}]}]}, "competing_reactions": {"fastest_steps_of_each_reactant_and_ligand": {"MoH2Cp2*": [{"step": "MoH2Cp2* → MoHCp2* + H*", "values": "as above"}, {"step": "MoH2Cp2* → MoH2(cyclo[CCHCHCHCH])(Cp)* + H*", "note": "Its top isn't a converged saddle, but is held where a learned potential's was. In DFT further bonds parted beyond its top.", "rev-vdW-DF2": [-0.31, 1.2, 3.4, 4.9], "r²SCAN+rVV10": [-0.39, 1.31, 0.6, 2.8, 4.4], "optB88-vdW": [-0.38, 1.24, 1.4, 3.5, 5.0], "RPBE": [-0.44, 1.16, 2.2, 4.2, 5.6], "log10_prefactor": 14.4}, {"step": "MoH2Cp2* + O* → MoH2(cyclo[CCHCHCHCH])(Cp)* + OH*", "note": "In DFT further bonds parted beyond its top.", "rev-vdW-DF2": [0.31, 1.28, 0.7, 2.8, 4.4], "r²SCAN+rVV10": [0.25, 1.0, 3.1, 4.5], "optB88-vdW": [0.22, 1.31, 0.3, 2.5, 4.1], "RPBE": [-0.04, 1.22, 1.2, 3.3, 4.7], "bonds_at_the_saddle": "C–H 1.42 Å, H–O 1.24 Å", "log10_prefactor": 14.1}, {"step": "MoH2Cp2* → MoH2Cp2(g)", "rev-vdW-DF2": [5.24, 5.24, -39.3, -29.4, -22.4], "r²SCAN+rVV10": [5.76, 5.76, -44.9, -34.0, -26.3], "optB88-vdW": [5.02, 5.02, -36.9, -27.4, -20.7], "RPBE": [2.78, 2.78, -13.1, -7.7, -4.0], "log10_prefactor": 16.7}], "(Cp)*": [{"step": "(Cp)* → cyclo[CCHCHCHCH]* + H*", "rev-vdW-DF2": [-0.03, 0.94, 4.0, 5.5, 6.6], "r²SCAN+rVV10": [-0.14, 0.99, 3.5, 5.1, 6.2], "optB88-vdW": [0.03, 1.03, 3.1, 4.8, 5.9], "RPBE": [0.1, 1.05, 2.9, 4.6, 5.8], "bonds_at_the_saddle": "C–H 1.58 Å", "log10_prefactor": 13.8}, {"step": "(Cp)* + O* → cyclo[CCHCHCHCH]* + OH*", "rev-vdW-DF2": [0.58, 1.31, 0.0, 2.2, 3.8], "r²SCAN+rVV10": [0.5, 1.4, -0.9, 1.4, 3.1], "optB88-vdW": [0.63, 1.34, -0.4, 1.9, 3.5], "RPBE": [0.5, 1.12, 2.0, 3.9, 5.2], "bonds_at_the_saddle": "C–H 1.41 Å, H–O 1.23 Å", "log10_prefactor": 13.7}]}, "the_precursor_alone": {"gases_given_off_less_taken_up_per_nm2": {"H2(g)": 8.7, "MoH2Cp2(g)": -1.5, "CpH(g)": 0.09}, "left_on_each_nm2": {"C2*": 7.2, "Mo*": 0.97}, "one_of_its_routes": "MoH2Cp2(g) → Mo(s) + 6 H2(g) + 5 C2*", "steps": [{"step": "MoH2Cp2(g) → MoH2Cp2*", "values": "as above"}, {"step": "MoH2Cp2* → MoHCp2* + H*", "values": "as above"}, {"step": "MoHCp2* → MoCp2* + H*", "values": "as above"}, {"step": "MoCp2* → Mo(Cp)* + (Cp)*", "values": "as above"}, {"step": "Mo(Cp)* → Mo(cyclo[CCHCHCHCH])* + H*", "values": "as above"}, {"step": "Mo(cyclo[CCHCHCHCH])* → Mo* + cyclo[CCHCHCHCH]*", "values": "as above"}, {"step": "(Cp)* → cyclo[CCHCHCHCH]* + H*", "values": "as above"}, {"step": "cyclo[CCHCHCHCH]* → cyclo[CCCHCHCH]* + H*", "times": "2", "values": "as above"}, {"step": "cyclo[CCCHCHCH]* → CHCHCHCC*", "times": "2", "values": "as above"}, {"step": "CHCHCHCC* → CCHCHCC* + H*", "times": "2", "values": "as above"}, {"step": "CCHCHCC* → CHCC* + CHC*", "times": "2", "values": "as above"}, {"step": "CHCC* → CCC* + H*", "times": "2", "rev-vdW-DF2": [0.58, 1.24, 0.6, 2.7, 4.2], "r²SCAN+rVV10": [0.55, 0.6, 2.7, 4.2], "optB88-vdW": [0.56, 1.3, -0.1, 2.2, 3.7], "RPBE": [0.61, 1.38, -0.8, 1.5, 3.2], "bonds_at_the_saddle": "C–H 1.56 Å", "log10_prefactor": 13.6}, {"step": "CCC* → C2* + C*", "times": "2", "rev-vdW-DF2": [-1.1, 0.71, 5.5, 6.8, 7.7], "r²SCAN+rVV10": [-1.14, 0.76, 5.0, 6.4, 7.4], "optB88-vdW": [-1.02, 0.68, 5.9, 7.1, 8.0], "RPBE": [-1.04, 0.64, 6.3, 7.4, 8.2], "bonds_at_the_saddle": "C–C 1.97 Å", "log10_prefactor": 13.1}, {"step": "CHC* → C2* + H*", "times": "2", "values": "as above"}, {"step": "2 C* → C2*", "rev-vdW-DF2": [-0.78, 1.27, -0.8, 1.6, 3.3], "r²SCAN+rVV10": [-0.82, 1.28, -0.8, 1.6, 3.2], "optB88-vdW": [-0.76, 1.18, 0.2, 2.4, 4.0], "RPBE": [-0.76, 1.16, 0.5, 2.6, 4.2], "bonds_at_the_saddle": "C–C 3.21 Å", "log10_prefactor": 12.8}, {"step": "2 H* → H2*", "times": "6", "values": "as above"}, {"step": "H2* → H2(g)", "times": "6", "values": "as above"}, {"step": "Mo* → Mo(s)", "values": "as above"}]}, "by_thermodynamics": {"about": "Each reactant's most favourable overall reaction by itself or with the film, whatever its rate, among the calculated solids and this network's gases, by rev-vdW-DF2's free energy at 300 °C.", "MoH2Cp2": {"reaction": "19 Mo(s) + MoH2Cp2(g) → 10 Mo2C(s) + 6 H2(g)", "electronic energy, and free energy at 200, 300 and 400 °C with each gas at 1 bar, in eV": {"rev-vdW-DF2": [-7.08, -11.15, -11.71, -12.3], "r²SCAN+rVV10": [-6.01, -10.07, -10.64, -11.23], "optB88-vdW": [-6.64, -10.7, -11.27, -11.86], "RPBE": [-4.25, -8.32, -8.88, -9.47]}, "agreement": "The functionals agree on the sign at 300 °C, where they differ by up to 2.83 eV, or 27% of its mean size."}, "O3": {"reaction": "3/2 Mo(s) + O3(g) → 3/2 MoO2(s)", "electronic energy, and free energy at 200, 300 and 400 °C with each gas at 1 bar, in eV": {"rev-vdW-DF2": [-10.72, -9.65, -9.43, -9.23], "r²SCAN+rVV10": [-11.53, -10.45, -10.24, -10.03], "optB88-vdW": [-11.21, -10.13, -9.92, -9.71], "RPBE": [-9.26, -8.18, -7.97, -7.76]}, "agreement": "The functionals agree on the sign at 300 °C, where they differ by up to 2.27 eV, or 24% of its mean size."}}, "decomposition_in_the_gas": {"method": "Single points in Gaussian bases in our DFT code, on PBE0-D3(BJ) structures, for the single steps that a search with the learned potential OrbMol-v2 found likeliest. Saddles have transition-state theory's rates, and bonds that break without one a ceiling, from rejoining at every collision. The rates are for 10 Pa of the vapour in 100 Pa of N2, and are forward ones alone, so less is lost where the products rejoin. Surfaces, chains and routes of several steps aren't counted, and can be far faster. Against 5 measured rates of silanes' and aluminium alkyls' eliminations at high pressure, the rates were off by a mean factor of 18.1 in ωB97M-V, 19.8 in PBE0-D3(BJ) and 86.0 in r²SCAN-D4. As free-energy barriers, in ωB97M-V, 8 differences between them of over 0.2 eV (0.68 on average) were 29% off, and 100% had the right sign. So ωB97M-V missed our pass mark (tenfold, with differences under 50% off and 85% right in sign). No transition metal's rate was checked, nor the slowing at low pressure. These rates aren't in the simulation.", "MoH2Cp2": {"fastest_at_400_°C": "MoH2Cp2 → MoCp2 + H2", "doubts": ["Some of these results are doubtful; see the notes after them."], "log10 of a ceiling on the calculated channels' forward rate per second at 200, 300 and 400 °C": {"ωB97M-V": [-1.3, 1.6, 3.7], "PBE0-D3(BJ)": [-1.9, 1.2, 3.3], "r²SCAN-D4": [-2.4, 0.8, 3.0], "ωB97M(2)": [-4.0, -0.6, 1.8]}, "notes_on_the_results": {"doubts": ["The fastest channel, MoH2Cp2 → MoCp2 + H2, needs a change of spin, so its real rate may be lower by many powers of ten.", "CCSD(T)'s barrier of MoH2Cp2 → MoCp2 + H2 isn't given, as its restricted orbitals can't hold opposed spins."]}}, "O3": {"fastest_at_400_°C": "O3 → O2 + O", "log10 of a ceiling on the calculated channels' forward rate per second at 200, 300 and 400 °C": {"ωB97M-V": [0.5, 1.8, 2.7], "PBE0-D3(BJ)": [0.5, 1.8, 2.7], "r²SCAN-D4": [-1.4, 0.2, 1.4], "ωB97M(2)": [0.3, 1.6, 2.5], "CCSD(T)": [-1.6, 0.1, 1.3]}}}}, "simulated_growth": {"about": "Simulated every 25 °C. Growth is the metal's atoms a nm² in the last cycle, and counts from 0.15. It's unlimited, as in chemical vapour deposition, if it's over 30 or if a dose of the precursor by itself still deposits over a quarter as much after 200 to 1,900 s of it, on the shared steps, which lack any traps or routes that this cycle's add. That deposit may then still be changing, by tenfold or more. What one reactant deposits otherwise is named at about that share, and etching is a net loss of the metal. Such rates assume an endless supply of gas. Self-limited growth needn't be saturated, since the cycle may clear the residues that stop a reactant by itself. A window is where growth is self-limited, the metal's share of the deposit is within 9 at.% of the film's, the precursor doesn't go on depositing with its residues, and no foreign solid is named. One is named only if it's favoured at the end of every dose (in unlimited growth, of the precursor's), among the elements and the incomplete set of compounds, nearly all binary, that were calculated. The face also has to hold over one atom a nm² of each of its foreign elements, even if only in whole ligands, so a solid may be favoured within a window too. Of several, the one that gains most for each of its atoms is named, though another may be more stable. All four functionals put every checked deposition from a halide, a carbonyl or RuO4 too far uphill, by about half of its enthalpy's mean size, so a lack of growth, or etching, may be false even where they agree.", "doubt": "With O2 or O3 alone, all 12 checked published processes of Co, Cu, Ni and W gave oxides, which can't grow in these cycles, so the growth of metallic Mo is probably false. As the precursor lands, a ligand already lets go of much of its hold on the metal, so its binding includes that, and its first barriers aren't those of the whole molecule. Whether a search finds such a form is partly chance, and can make similar precursors' binding differ by over 2 eV. The precursor's carbon has no sink in the model's main runs, so any that stays shuts the face, and limits the growth by assumption. A lack of deposition by the precursor alone, or a window's upper end, is therefore no sign that it's stable. In the other limit, if its carbon can also become graphite with no barrier, which may be too easy, the precursor alone first goes on depositing at 125 °C in rev-vdW-DF2. Only bare C atoms and chains become graphite, so any other fragments can jam the face, and delay that by over 100 K. That rate is an upper bound, and the pressure can be several powers of ten off, so any etching, onset or end of growth there is unsure. Near or below the simulated amounts of O*, DFT's layers rebuild the face or react, so their saturation is unsure, and a real face may go on reacting. Whether rev-vdW-DF2 has a window rests on which adsorbates are assumed to crowd each other.", "rev-vdW-DF2": {"outcomes": {"50 to 275 °C": "no growth of Mo, with solid MoO2 favoured", "300 to 650 °C": "self-limited growth"}, "°C": [100, 150, 200, 250, 300], "Mo in a cycle": [0, 0, 0, 0, 2.4, 2.4, 2.5], "Mo from the precursor alone, with no sink for its carbon": [0, 0, 0, 0, 0, 0, 0], "Mo from the precursor alone, if its residues can form solids, and its carbon graphite, with no barrier": [0.029, 1.4, 15, 190, 1800, 11000, 56000], "C left in broken ligands by its first dose": [8.1, 17, 17, 16, 16, 15]}, "r²SCAN+rVV10": {"outcomes": {"50 to 250 °C": "no growth of Mo, with solid MoO2 favoured", "275 to 325 °C": "self-limited growth, with solid MoO2 favoured", "350 to 650 °C": "self-limited growth"}, "°C": [100, 150, 200, 250, 300], "Mo in a cycle": [0, 0, 0, 0, 2.3, 2.3], "Mo from the precursor alone, with no sink for its carbon": [0.024, 0, 0, 0, 0, 0, 0], "Mo from the precursor alone, if its residues can form solids, and its carbon graphite, with no barrier": [0.025, 0.84, 8.5, 110, 1000, 7100, 36000], "C left in broken ligands by its first dose": [6.3]}, "optB88-vdW": {"outcomes": {"50 to 250 °C": "no growth of Mo, with solid MoO2 favoured", "275 to 300 °C": "self-limited growth, with solid MoO2 favoured", "325 to 650 °C": "self-limited growth"}, "°C": [100, 150, 200, 250, 300], "Mo in a cycle": [0, 0, 0, 0, 2.4, 2.5, 2.5], "Mo from the precursor alone, with no sink for its carbon": [0.029, 0, 0, 0, 0, 0, 0], "Mo from the precursor alone, if its residues can form solids, and its carbon graphite, with no barrier": [0.027, 0.33, 460, 3400, 18000], "C left in broken ligands by its first dose": [5.4, 16, 18, 18, 17, 16, 16]}, "RPBE": {"outcomes": {"50 to 325 °C": "no growth of Mo, with solid Mo4O11 favoured", "350 to 650 °C": "etching"}, "°C": [100, 150, 200, 250, 300], "Mo in a cycle": [0, 0, 0, 0, 0, -0.28, -0.78], "Mo from the precursor alone, with no sink for its carbon": [0.0058, 0, 0, 0, 0, 0, 0], "Mo from the precursor alone, if its residues can form solids, and its carbon graphite, with no barrier": [0.025, 0.064, 2.1, 17, 160, 1100, 5000], "C left in broken ligands by its first dose": [8.6, 10, 16, 15, 15, 15], "at_325_°C_where_the_cycles_give_no_growth": {"left_on_each_nm2": {"Mo*": 1.3}}}, "rev-vdW-DF2, if every adsorbate crowds every other": {"50 to 100 °C": "no growth of Mo, with solid MoO2 favoured", "125 to 450 °C": "no growth of Mo, with solid C favoured", "475 °C": "no growth of Mo, with solid MoO2 favoured", "500 to 600 °C": "self-limited growth, with solid C favoured", "625 °C": "no growth of Mo, with solid MoO2 favoured", "650 °C": "etching, with solid MoO2 favoured"}}, "one_simulated_cycle": {"about": "Only the largest amounts are given.", "doses": [{"dose": "MoH2Cp2", "gases_given_off_less_taken_up": {"H2(g)": 14, "CO(g)": 12, "MoH2Cp2(g)": -2.4, "CO2(g)": 0.69}, "left_after_its_purge": {"C2*": 5.8, "MoO2*": 3.0, "O*": 1.4, "MoO3*": 1.1, "Mo*": 0.72}}, {"dose": "O3", "gases_given_off_less_taken_up": {"O2(g)": 23000000, "O3(g)": -15000000, "CO2(g)": 12}, "left_after_its_purge": {"O*": 12, "MoO3*": 3.2, "MoO2*": 0.95, "Mo*": 0.72}}]}, "simulated_window_up_to_400_°C": {"rev-vdW-DF2": "300 to 400 °C", "optB88-vdW": "325 to 400 °C", "RPBE": "none", "rev-vdW-DF2, if every adsorbate crowds every other": "none", "what the precursor's own deposition leaves of each window if its carbon can also become graphite with no barrier": {"rev-vdW-DF2": "none", "optB88-vdW": "none"}, "caveat": "Within rev-vdW-DF2's window, a long dose of the precursor by itself favours solid C. It might go on decomposing on that solid, which the model can't show, so a real window may end far lower.", "solids_within_a_cycle": "The model keeps such atoms on top, for another dose to remove, so a real film may be less pure, or that solid.", "self-limited growth, without the window's other conditions": {"rev-vdW-DF2": "300 to 400 °C", "optB88-vdW": "275 to 400 °C", "RPBE": "none"}}}